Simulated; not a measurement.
{"formula": "Mg4Ta2O9", "space_group": "P-3c1", "property": "point defect", "of": {"defect": "Al on Mg's site", "site": ["Mg", "4d", "1/3", "2/3", 0.3094]}, "method": {"name": "r²SCAN supercell at one k-point, searched from several starting structures in PBEsol, corrected for its size, and set against HSE06's band edges, with the energies of the states that are stable or nearly so from a larger supercell of 270 atoms", "program": "VASP 6.6.1, with our DFT code for the band edges and the permittivity, and pydefect 0.10.1 for the correction", "known_error": "Twenty donors' levels were 0.15 eV from measured ones on average, but the seven deeper than 0.1 eV were 0.4 off and the worst 1.4; formation energies were 0.5 eV off for Schottky and Frenkel pairs, nearly all in halides, and a like calculation of neutral oxygen vacancies was 0.8 eV off; those tests had no larger supercell."}, "notes": ["Only the nearest neighbours are listed, so longer bonds may be left out. An element's sites are numbered in the order in which the structure lists them. In such a compound of Ta, HSE06's gap may be too wide as well as too narrow, and the levels' depths err with it. The edges' error also passes into the formation energies of charged states, and of those with a shallow or localised carrier.", "The remaining notes are on the crystal's structure and ground state.", "In a wide-gap oxide of Ti, V, Nb, Ta, Mo or W, the gap in r²SCAN is typically 0 to 15% below the measured edge of absorption, by our tests."], "caution": "Some of these results are doubtful; see the notes after them.", "values": {"host_band_gap_eV": 5.95, "stable_charges": [1, 0], "further_charges_may_be_stable": true, "transition_levels": [{"charges": "+1/0", "above_valence_band_eV": 4.85, "below_conduction_band_eV": 1.1, "kind": "electron localised at the defect"}], "formation_energy_with_fermi_level_at_valence_band_top_eV": {"+1": -3.77, "0": 1.09, "-1": 7.06}, "formation_energy_with_fermi_level_in_mid_gap_eV": -0.79, "growth_for_these_energies": {"favours_the_defect": "most", "chemical_potentials_from_elements_at_0_K_eV": {"Al": -1.7, "Mg": -1.63}, "in_equilibrium_with": ["elemental Ta", "solid MgTa₂O₆ (structure by analogy)", "solid MgAl₂O₄ from the Materials Project"]}, "unpaired_electrons": {"+1": 0, "0": 1}, "capture_of_a_carrier": {"charge_before": 0, "captures": "hole", "zero_phonon_line_eV": 4.85, "relaxation_energy_eV": 1.24, "mean_phonon_energy_meV": 72, "huang_rhys_factor": 17.3, "classical_barrier_to_nonradiative_capture_eV": 2.65, "emission_peak_if_radiative_eV": 3.62, "emission_width_at_300_K_eV": 0.75}}, "structure": {"cell": {"a": 5.156, "c": 14.03}, "sites": [["Mg", "4d", "1/3", "2/3", 0.0162], ["Mg", "4d", "1/3", "2/3", 0.3094], ["Ta", "4c", 0, 0, 0.1426], ["O", "6f", 0.2885, 0, 0.25], ["O", "12g", 0.0287, 0.3467, 0.9153]], "relaxed_in": "r²SCAN", "starting_structure": "a measured one from the Crystallography Open Database"}, "ground_state": {"method": "r²SCAN", "program": "our DFT code", "energy_above_hull_meV_per_atom": 0, "magnetic_order": "none"}, "notes_on_the_results": {"notes": ["Charges from +1 to −1 were calculated, in a supercell of 120 atoms whose images lie 10.3 Å apart. There, at one mean-value k-point, away from Γ, VASP relaxed 27 defect structures with PBEsol, and then, with r²SCAN, the best at each charge that the defect held. A relaxation stops, often at its first step in the second functional, once it is predicted to gain under 4 meV more in the first or 8 meV in the second, and that gain is counted. One that runs out of steps may have up to 50 meV left. The size correction (after Kumagai and Oba) uses a static permittivity of 11.4 to 12.9 by axis. Each of two sites of Mg had its own search through the charges. The numbers here are for the site Mg2, on which the defect costs least in r²SCAN, to within 0.05 eV, at a charge of 0.", "Aligned by the mean electrostatic potential, HSE06's valence-band top lies 0.79 eV below r²SCAN's, and its conduction-band bottom 0.33 eV above r²SCAN's, whose gap is 4.83 eV with the supercell's settings. These values leave out spin–orbit coupling, which narrows the ground state's gap by 0.06 eV. Unless it is said below, a deep level stays put while those edges move, so its depth changes by that edge's shift.", "With r²SCAN, VASP also relaxed the states that are stable or nearly so in a larger supercell, of 270 atoms whose images lie 15.5 Å apart, and corrected them likewise. That changed their energies by −0.05 eV at +1, 0.00 eV at 0 with the electron trapped and 0.00 eV at −1. The results include those changes, while the structures, the relaxation that follows a capture and any other state's energy are the first cell's. Counting from the valence-band top, the first cell alone gave (+1/0) at 4.80 eV.", "At the level (+1/0) the electron is localised on a pair of Ta that were 3.03 Å apart. Its energy is taken from the orbital that it fills, in the distorted cell with that orbital empty, since r²SCAN would spread it out, and moves with the conduction-band bottom from r²SCAN to HSE06. It isn't known whether the defect can turn negative, since no starting structure put a second electron into the first one's distortion.", "At a charge of +1, it has 6 O at 1.90 to 2.04 Å, where Mg had 6 O at 2.02 to 2.19 Å. At a charge of 0 the defect has the localised electron. It is shared by two Ta, which close from 3.03 to 2.82 Å and hold 40% and 30% of its orbital.", "At a charge of 0 the defect can capture a hole from the valence-band top, which frees 4.85 eV. The atoms then move, by 2.3 amu^½ Å in mass-weighted distance, and give 1.24 eV to phonons, so the emission peaks at 3.62 eV. Of that relaxation, 0.31 eV is the correction for the cell's size, mostly for the ions' polarisation beyond it. The motion and its forces are only those within the cell. By the forces that set off that motion, the phonons' mean energy is 72 meV, and so the Huang–Rhys factor is 17. That makes the band 0.70 eV wide at half its height in the cold, and 0.75 eV at 300 K. The two states' parabolas cross 2.6 eV up, which is the classical barrier to capture without light. Any error in HSE06's gap passes into these energies. Stiff modes rule the phonons' mean energy, so the Huang–Rhys factor is a lower bound. The hole is taken from its band's edge, though by this method it first traps itself in this crystal, by 0.86 eV, which would lower the zero-phonon line by as much. In our tests in GaN, this method's emission peaks were 0.15 to 0.9 eV too low.", "The levels on the other site are only for information, and are from r²SCAN's energies in the first supercell, counted from HSE06's valence-band top. On Mg1 it costs 0.20 eV more in mid-gap, and has (+1/0) at 4.98 eV.", "By this method an electron also traps itself in the perfect crystal, by 0.65 eV, so no more than the rest of its depth binds it to the defect.", "O₂ is taken as no richer than at 1000 K and 1 bar, and all else is at 0 K. With the Fermi level less than 3.77 eV above the valence-band top its energy is below zero, so it would form until it had pushed the Fermi level back."]}, "run_times": {"this_property": ["Our DFT code, HSE06 single point with band energies (30 atoms, 36 k-points, bands at 3 k-points): 1.7 min on 16 vCPUs (AMD EPYC).", "Our DFT code, r²SCAN single point with band energies (30 atoms, 72 k-points, bands at 4 k-points): 19 s on 4 vCPUs (Intel Xeon 6975P-C).", "Our DFT code, r²SCAN DFPT Γ-point phonons, permittivity and Born charges with their ground state (30 atoms, 36 k-points, further k-points of its own for the field's response): 61 s on 16 vCPUs (AMD EPYC).", "pydefect, finite-size charge corrections, 42 runs: 2 to 4 s each on 4 vCPUs (AMD EPYC), summing to 1.7 min.", "Its runs, timed or not, include those on the perfect crystal, and any on an element, but not those behind its hull of competing phases."]}}